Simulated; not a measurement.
{"formula": "Ni3Zn2In", "space_group": "P4/mmm", "property": "orbital make-up of the electronic states", "method": {"name": "r²SCAN, with Löwdin's projections of the states", "program": "our DFT code", "known_error": "In our tests on 61 crystals, our DFT code and VASP agreed within 0.05 eV on a centre and 1 point on a share nine times in ten, but another choice of orbitals often changes a share by 10 to 60% of itself, and typically moves a centre by 0.1 eV, or by 0.3 for an early metal's d and 0.7 for a metal's p."}, "notes": ["Our DFT code projects the states on free atoms' orbitals, made orthogonal by Löwdin's method, and our own script averages over energy, so counts and shares are approximate.", "A shell's centre is the mean energy of the middle 80% of its filled states, over all its element's atoms, and its marks are the means around their 10% and 90% points. Its count includes its share of the bonds, so a formally empty shell has one too.", "In our tests against measurement (in arXiv:1505.05245 and arXiv:2007.11150), r²SCAN put the d states of Zn and Cd 1.6 to 3.2 eV too high.", "Energies are from the Fermi level, and states are counted down to −12 eV, or −17 for Zn 3d, In 5s and In 5p. A shell may have gaps between its marks, so its centre is a mean and needn't be a level. Weight in a distant band can pull a mark far out, and the centre too.", "Densities of states are of both spins, and are converged to about 5%, except beside narrow peaks and in dips. Those at the Fermi level are averaged over about 0.1 eV, so beside a steep edge they take in its tail.", "The rest of the states lies in shells that aren't named, such as most elements' outer s, or in no orbital, as between the atoms. Most metals' empty p shells aren't projected on, so their neighbours' counts and shares take in part of that weight.", "These states are calculated without spin–orbit coupling, which would split In 5p."], "structure": {"cell": {"a": 2.907, "c": 9.057}, "sites": [["Ni", "1a", 0, 0, 0], ["Ni", "2g", 0, 0, 0.3063], ["Zn", "2h", 0.5, 0.5, 0.1537], ["In", "1d", 0.5, 0.5, 0.5]], "relaxed_in": "r²SCAN", "starting_structure": "a calculated one from the Alexandria database"}, "values": {"filled_shells": {"Ni 3d": {"electrons_per_atom": 9.0, "centre_eV": -1.76, "lower_mark_eV": -3.2, "upper_mark_eV": -0.9}, "Zn 3d": {"electrons_per_atom": 10.0, "centre_eV": -7.39, "lower_mark_eV": -7.8, "upper_mark_eV": -6.8}, "In 5s": {"electrons_per_atom": 1.1, "centre_eV": -6.89, "lower_mark_eV": -10.2, "upper_mark_eV": -3.4}, "In 5p": {"electrons_per_atom": 2.6, "centre_eV": -4.3, "lower_mark_eV": -8.6, "upper_mark_eV": -1.2}}, "states_at_the_fermi_level_per_eV_per_atom": 0.55, "mean_states_per_eV_per_atom_in_ranges_from_the_fermi_level": {"−1.5 to 0 eV": 1.36, "−0.3 to 0 eV": 0.58, "0 to 0.3 eV": 0.47, "0 to 1.5 eV": 0.33}, "shares_at_the_fermi_level_percent": {"Ni 3d": 65, "In 5p": 9, "In 5s": 2, "Zn 3d": 1, "the rest": 24}, "states_at_the_fermi_level_per_eV_per_atom_of_its_element": {"Ni 3d": 0.71, "Zn 3d": 0.012, "In 5s": 0.053, "In 5p": 0.29}}, "ground_state": {"method": "r²SCAN", "program": "our DFT code", "energy_above_hull_meV_per_atom": 64, "magnetic_order": "none"}, "notes_on_the_results": {"notes": ["Within 1.5 eV of the Fermi level the density of states, per eV and atom and averaged over about 0.1 eV, is highest (3.48) at −1.20 eV. It stays above half of that from −1.93 to −1.02 eV, which reaches beyond those 1.5 eV. Within 1.5 eV of the Fermi level it is lowest (0.23) at the upper end of that range."]}, "run_times": {"this_property": ["Our DFT code, r²SCAN single point with density of states (6 atoms, 576 k-points, 4,232-point k-mesh for the density of states): 43 s on 4 vCPUs (AMD EPYC)."]}}